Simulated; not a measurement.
{"series": "A film of tetragonal (P4mm) PbTiO₃ (001), 17 cation planes thick, at the polar bulk's lattice, between Rh-ended RhAl(001) electrodes", "what_changes": "the film's endings", "about": "These values are gathered from the members' own records, and the series may have further members that aren't given here. A pair of members is compared in the methods that have both. The methods disagree on it if two put it in opposite orders, each by more than any stated margin, and it's otherwise too close to tell if one is within that margin. Signs are counted likewise. A percentage is null where the mean size is within the margin. Agreement between methods doesn't show that they're right.", "quantities": [{"quantity": "the electron barrier at the top electrode, with the polarisation pointing towards it, with HSE06's band edges, in eV", "methods_and_checks": ["Each is a shorted, periodic stack at 0 K, relaxed in r²SCAN+rVV10 in VASP from one domain, with interfaces that the learned potential PET-MAD proposed. The other methods are single points on that structure. The electrodes are strained onto the film, by amounts and in cells that can differ between members. An alloy is one ordered arrangement. A stack with an electrode of pure Fe, Co or Ni has collinear spin, and any other has no spin, even if it's magnetic. A barrier is the distance from the Fermi level to the film's band edge, extrapolated to its outermost cations along the straight line of the electrostatic potential at its middle's atoms, whose slope is the field. In a polar (001) fluorite that line is fitted with a tail from each face, which falls to 31% a plane, so its field is the one that the middle would have without the faces' distortions. The values with HSE06's edges are r²SCAN+rVV10's, moved by HSE06's shift of the edge in the film's bulk, so for one bulk their changes are r²SCAN+rVV10's own. These ideal interfaces miss our marks against measured ones, which are rough, oxidised and full of defects. Our 52 barriers with HSE06's edges are a mean of 0.6 eV (28%) off, counting three that we couldn't calculate as wholly wrong, and their changes between electrodes 0.47 eV (94%), with 71% of signs right. In GaN the Fermi level always came out too near the valence band, by up to 1.2 eV. In our own tests, HSE06 in the whole stack differed from its edges alone by a mean of 0.15 eV, and by up to 0.7 (25%). An electrode twice as thick moved two stacks' barriers by up to 0.07 eV (3%), and Quantum ESPRESSO matched VASP's PBEsol barriers to a mean of 0.01 eV (under 1%). Faces of nearly the same energy can have very different barriers, and the search can miss a lower one. Between HfO₂, Hf₀.₅Zr₀.₅O₂ and ZrO₂ on one electrode, beyond the usual shift between those films, 30% of the barriers differed by over 0.25 eV (14% of their mean), and the worst by 2.5 eV, which can reverse the change on switching. So such a difference may come from the face that was found, and not from the film or electrode."], "members": [{"member": "ending in PbO", "HSE06's edges on r²SCAN+rVV10's line-up": 1.15}, {"member": "ending in TiO₂", "note": "It has doubts on the k-mesh. "}]}, {"quantity": "the electron barrier at the top electrode, with the polarisation pointing towards it, in eV", "methods_and_checks": ["Each is a shorted, periodic stack at 0 K, relaxed in r²SCAN+rVV10 in VASP from one domain, with interfaces that the learned potential PET-MAD proposed. The other methods are single points on that structure. The electrodes are strained onto the film, by amounts and in cells that can differ between members. An alloy is one ordered arrangement. A stack with an electrode of pure Fe, Co or Ni has collinear spin, and any other has no spin, even if it's magnetic. A barrier is the distance from the Fermi level to the film's band edge, extrapolated to its outermost cations along the straight line of the electrostatic potential at its middle's atoms, whose slope is the field. In a polar (001) fluorite that line is fitted with a tail from each face, which falls to 31% a plane, so its field is the one that the middle would have without the faces' distortions. These ideal interfaces miss our marks against measured ones, which are rough, oxidised and full of defects. Our 52 barriers with HSE06's edges are a mean of 0.6 eV (28%) off, counting three that we couldn't calculate as wholly wrong, and their changes between electrodes 0.47 eV (94%), with 71% of signs right. In GaN the Fermi level always came out too near the valence band, by up to 1.2 eV. In our own tests, HSE06 in the whole stack differed from its edges alone by a mean of 0.15 eV, and by up to 0.7 (25%). An electrode twice as thick moved two stacks' barriers by up to 0.07 eV (3%), and Quantum ESPRESSO matched VASP's PBEsol barriers to a mean of 0.01 eV (under 1%). Faces of nearly the same energy can have very different barriers, and the search can miss a lower one. Between HfO₂, Hf₀.₅Zr₀.₅O₂ and ZrO₂ on one electrode, beyond the usual shift between those films, 30% of the barriers differed by over 0.25 eV (14% of their mean), and the worst by 2.5 eV, which can reverse the change on switching. So such a difference may come from the face that was found, and not from the film or electrode."], "members": [{"member": "ending in PbO", "r²SCAN+rVV10": 0.63, "PBEsol": 0.48, "LDA": 0.42, "RPBE": 0.49, "TASK": 0.72}, {"member": "ending in TiO₂", "note": "It has doubts on the k-mesh. ", "r²SCAN+rVV10": -0.29, "PBEsol": -0.29, "LDA": -0.29, "RPBE": -0.29, "TASK": -0.3}], "agreement": {"margin": 0.05, "all methods": {"on_each_member's_sign": {"agree": 2, "disagree": 0}, "on_each_pair's_order": {"agree": 1, "disagree": 0}}, "PBEsol against r²SCAN+rVV10": {"on_each_member's_sign": {"agree": 2, "disagree": 0}, "on_each_pair's_order": {"agree": 1, "disagree": 0}, "mean_difference": -0.075, "mean_absolute_difference_as_percent_of_the_mean_size": 16.3, "mean_absolute_difference_in_changes_between_members_as_percent_of_their_mean_size": 16.3}, "LDA against r²SCAN+rVV10": {"on_each_member's_sign": {"agree": 2, "disagree": 0}, "on_each_pair's_order": {"agree": 1, "disagree": 0}, "mean_difference": -0.105, "mean_absolute_difference_as_percent_of_the_mean_size": 22.8, "mean_absolute_difference_in_changes_between_members_as_percent_of_their_mean_size": 22.8}, "RPBE against r²SCAN+rVV10": {"on_each_member's_sign": {"agree": 2, "disagree": 0}, "on_each_pair's_order": {"agree": 1, "disagree": 0}, "mean_difference": -0.07, "mean_absolute_difference_as_percent_of_the_mean_size": 15.2, "mean_absolute_difference_in_changes_between_members_as_percent_of_their_mean_size": 15.2}, "TASK against r²SCAN+rVV10": {"on_each_member's_sign": {"agree": 2, "disagree": 0}, "on_each_pair's_order": {"agree": 1, "disagree": 0}, "mean_difference": 0.04, "mean_absolute_difference_as_percent_of_the_mean_size": 10.9, "mean_absolute_difference_in_changes_between_members_as_percent_of_their_mean_size": 10.9}}}, {"quantity": "the electron barrier at the top electrode, with the polarisation pointing away from it, with HSE06's band edges, in eV", "methods_and_checks": ["Each is a shorted, periodic stack at 0 K, relaxed in r²SCAN+rVV10 in VASP from one domain, with interfaces that the learned potential PET-MAD proposed. The other methods are single points on that structure. The electrodes are strained onto the film, by amounts and in cells that can differ between members. An alloy is one ordered arrangement. A stack with an electrode of pure Fe, Co or Ni has collinear spin, and any other has no spin, even if it's magnetic. A barrier is the distance from the Fermi level to the film's band edge, extrapolated to its outermost cations along the straight line of the electrostatic potential at its middle's atoms, whose slope is the field. In a polar (001) fluorite that line is fitted with a tail from each face, which falls to 31% a plane, so its field is the one that the middle would have without the faces' distortions. The values with HSE06's edges are r²SCAN+rVV10's, moved by HSE06's shift of the edge in the film's bulk, so for one bulk their changes are r²SCAN+rVV10's own. These ideal interfaces miss our marks against measured ones, which are rough, oxidised and full of defects. Our 52 barriers with HSE06's edges are a mean of 0.6 eV (28%) off, counting three that we couldn't calculate as wholly wrong, and their changes between electrodes 0.47 eV (94%), with 71% of signs right. In GaN the Fermi level always came out too near the valence band, by up to 1.2 eV. In our own tests, HSE06 in the whole stack differed from its edges alone by a mean of 0.15 eV, and by up to 0.7 (25%). An electrode twice as thick moved two stacks' barriers by up to 0.07 eV (3%), and Quantum ESPRESSO matched VASP's PBEsol barriers to a mean of 0.01 eV (under 1%). Faces of nearly the same energy can have very different barriers, and the search can miss a lower one. Between HfO₂, Hf₀.₅Zr₀.₅O₂ and ZrO₂ on one electrode, beyond the usual shift between those films, 30% of the barriers differed by over 0.25 eV (14% of their mean), and the worst by 2.5 eV, which can reverse the change on switching. So such a difference may come from the face that was found, and not from the film or electrode."], "members": [{"member": "ending in PbO", "HSE06's edges on r²SCAN+rVV10's line-up": 1.41}, {"member": "ending in TiO₂", "note": "It has doubts on the k-mesh. ", "HSE06's edges on r²SCAN+rVV10's line-up": 1.29}]}, {"quantity": "the electron barrier at the top electrode, with the polarisation pointing away from it, in eV", "methods_and_checks": ["Each is a shorted, periodic stack at 0 K, relaxed in r²SCAN+rVV10 in VASP from one domain, with interfaces that the learned potential PET-MAD proposed. The other methods are single points on that structure. The electrodes are strained onto the film, by amounts and in cells that can differ between members. An alloy is one ordered arrangement. A stack with an electrode of pure Fe, Co or Ni has collinear spin, and any other has no spin, even if it's magnetic. A barrier is the distance from the Fermi level to the film's band edge, extrapolated to its outermost cations along the straight line of the electrostatic potential at its middle's atoms, whose slope is the field. In a polar (001) fluorite that line is fitted with a tail from each face, which falls to 31% a plane, so its field is the one that the middle would have without the faces' distortions. These ideal interfaces miss our marks against measured ones, which are rough, oxidised and full of defects. Our 52 barriers with HSE06's edges are a mean of 0.6 eV (28%) off, counting three that we couldn't calculate as wholly wrong, and their changes between electrodes 0.47 eV (94%), with 71% of signs right. In GaN the Fermi level always came out too near the valence band, by up to 1.2 eV. In our own tests, HSE06 in the whole stack differed from its edges alone by a mean of 0.15 eV, and by up to 0.7 (25%). An electrode twice as thick moved two stacks' barriers by up to 0.07 eV (3%), and Quantum ESPRESSO matched VASP's PBEsol barriers to a mean of 0.01 eV (under 1%). Faces of nearly the same energy can have very different barriers, and the search can miss a lower one. Between HfO₂, Hf₀.₅Zr₀.₅O₂ and ZrO₂ on one electrode, beyond the usual shift between those films, 30% of the barriers differed by over 0.25 eV (14% of their mean), and the worst by 2.5 eV, which can reverse the change on switching. So such a difference may come from the face that was found, and not from the film or electrode."], "members": [{"member": "ending in PbO", "PBEsol": 0.76, "LDA": 0.72, "RPBE": 0.79, "TASK": 1.08}, {"member": "ending in TiO₂", "note": "It has doubts on the k-mesh. ", "r²SCAN+rVV10": 0.77, "PBEsol": 0.63, "LDA": 0.59, "RPBE": 0.66, "TASK": 0.96}]}, {"quantity": "the upward polarisation in the film's middle, as a share of the bulk's at the same strain, after relaxing from the upward state", "methods_and_checks": ["Each is a shorted, periodic stack at 0 K, relaxed in r²SCAN+rVV10 in VASP from one domain, with interfaces that the learned potential PET-MAD proposed. The other methods are single points on that structure. The electrodes are strained onto the film, by amounts and in cells that can differ between members. An alloy is one ordered arrangement. A stack with an electrode of pure Fe, Co or Ni has collinear spin, and any other has no spin, even if it's magnetic. The barriers' changes on switching also miss our mark. Eight are a mean of 0.7 eV (130%) from measured ones, which is worse than guessing no change. SrRuO₃'s screening length on BaTiO₃ is 2.1 and 3.4 times two measured ones. An electrode twice as thick moved two stacks' changes by 0.05 eV (14 and 10%). Faces of nearly the same energy can have very different barriers, and the search can miss a lower one. Between HfO₂, Hf₀.₅Zr₀.₅O₂ and ZrO₂ on one electrode, beyond the usual shift between those films, 30% of the barriers differed by over 0.25 eV (14% of their mean), and the worst by 2.5 eV, which can reverse the change on switching. So such a difference may come from the face that was found, and not from the film or electrode."], "members": [{"member": "ending in PbO", "r²SCAN+rVV10": 0.97}, {"member": "ending in TiO₂", "note": "It has doubts on the k-mesh. ", "r²SCAN+rVV10": 0.8}]}, {"quantity": "the top electrode's electron barrier with the polarisation pointing away from it, less that with it pointing towards it, in eV", "methods_and_checks": ["Each is a shorted, periodic stack at 0 K, relaxed in r²SCAN+rVV10 in VASP from one domain, with interfaces that the learned potential PET-MAD proposed. The other methods are single points on that structure. The electrodes are strained onto the film, by amounts and in cells that can differ between members. An alloy is one ordered arrangement. A stack with an electrode of pure Fe, Co or Ni has collinear spin, and any other has no spin, even if it's magnetic. A barrier is the distance from the Fermi level to the film's band edge, extrapolated to its outermost cations along the straight line of the electrostatic potential at its middle's atoms, whose slope is the field. In a polar (001) fluorite that line is fitted with a tail from each face, which falls to 31% a plane, so its field is the one that the middle would have without the faces' distortions. A cubic electrode on a perovskite starts from one registry in both polarities, and otherwise each polarity has its own lowest interfaces. A change in their bonding can outweigh the imperfect screening, and reverse the sign. The barriers' changes on switching also miss our mark. Eight are a mean of 0.7 eV (130%) from measured ones, which is worse than guessing no change. SrRuO₃'s screening length on BaTiO₃ is 2.1 and 3.4 times two measured ones. An electrode twice as thick moved two stacks' changes by 0.05 eV (14 and 10%). Faces of nearly the same energy can have very different barriers, and the search can miss a lower one. Between HfO₂, Hf₀.₅Zr₀.₅O₂ and ZrO₂ on one electrode, beyond the usual shift between those films, 30% of the barriers differed by over 0.25 eV (14% of their mean), and the worst by 2.5 eV, which can reverse the change on switching. So such a difference may come from the face that was found, and not from the film or electrode."], "members": [{"member": "ending in PbO", "r²SCAN+rVV10": 0.26, "PBEsol": 0.28, "LDA": 0.31, "RPBE": 0.3, "TASK": 0.35}, {"member": "ending in TiO₂", "note": "It has doubts on the k-mesh. "}]}, {"quantity": "the top electrode's effective screening length, in Å", "methods_and_checks": ["Each is a shorted, periodic stack at 0 K, relaxed in r²SCAN+rVV10 in VASP from one domain, with interfaces that the learned potential PET-MAD proposed. The other methods are single points on that structure. The electrodes are strained onto the film, by amounts and in cells that can differ between members. An alloy is one ordered arrangement. A stack with an electrode of pure Fe, Co or Ni has collinear spin, and any other has no spin, even if it's magnetic. A barrier is the distance from the Fermi level to the film's band edge, extrapolated to its outermost cations along the straight line of the electrostatic potential at its middle's atoms, whose slope is the field. In a polar (001) fluorite that line is fitted with a tail from each face, which falls to 31% a plane, so its field is the one that the middle would have without the faces' distortions. The effective screening length is ε₀ times the barrier's change on switching, over the displacement field's. A cubic electrode on a perovskite starts from one registry in both polarities, and otherwise each polarity has its own lowest interfaces. A change in their bonding can outweigh the imperfect screening, and reverse the sign. The barriers' changes on switching also miss our mark. Eight are a mean of 0.7 eV (130%) from measured ones, which is worse than guessing no change. SrRuO₃'s screening length on BaTiO₃ is 2.1 and 3.4 times two measured ones. An electrode twice as thick moved two stacks' changes by 0.05 eV (14 and 10%). Faces of nearly the same energy can have very different barriers, and the search can miss a lower one. Between HfO₂, Hf₀.₅Zr₀.₅O₂ and ZrO₂ on one electrode, beyond the usual shift between those films, 30% of the barriers differed by over 0.25 eV (14% of their mean), and the worst by 2.5 eV, which can reverse the change on switching. So such a difference may come from the face that was found, and not from the film or electrode."], "members": [{"member": "ending in PbO", "r²SCAN+rVV10": 0.013}, {"member": "ending in TiO₂", "note": "It has doubts on the k-mesh. "}]}, {"quantity": "the field along the polarisation, in MV/cm", "methods_and_checks": ["Each is a shorted, periodic stack at 0 K, relaxed in r²SCAN+rVV10 in VASP from one domain, with interfaces that the learned potential PET-MAD proposed. The other methods are single points on that structure. The electrodes are strained onto the film, by amounts and in cells that can differ between members. An alloy is one ordered arrangement. A stack with an electrode of pure Fe, Co or Ni has collinear spin, and any other has no spin, even if it's magnetic. A barrier is the distance from the Fermi level to the film's band edge, extrapolated to its outermost cations along the straight line of the electrostatic potential at its middle's atoms, whose slope is the field. In a polar (001) fluorite that line is fitted with a tail from each face, which falls to 31% a plane, so its field is the one that the middle would have without the faces' distortions. A cubic electrode on a perovskite starts from one registry in both polarities, and otherwise each polarity has its own lowest interfaces. A change in their bonding can outweigh the imperfect screening, and reverse the sign. The barriers' changes on switching also miss our mark. Eight are a mean of 0.7 eV (130%) from measured ones, which is worse than guessing no change. SrRuO₃'s screening length on BaTiO₃ is 2.1 and 3.4 times two measured ones. An electrode twice as thick moved two stacks' changes by 0.05 eV (14 and 10%). Faces of nearly the same energy can have very different barriers, and the search can miss a lower one. Between HfO₂, Hf₀.₅Zr₀.₅O₂ and ZrO₂ on one electrode, beyond the usual shift between those films, 30% of the barriers differed by over 0.25 eV (14% of their mean), and the worst by 2.5 eV, which can reverse the change on switching. So such a difference may come from the face that was found, and not from the film or electrode."], "members": [{"member": "ending in PbO", "r²SCAN+rVV10": -0.77, "PBEsol": -0.85, "RPBE": -0.9}, {"member": "ending in TiO₂", "note": "It has doubts on the k-mesh. "}]}]}